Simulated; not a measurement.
{"formula": "C16H13FO2S", "space_group": "P-1", "property": "band gap", "method": {"name": "HSE06, without phonons or spin–orbit coupling, but for the values that name the coupling", "program": "dft", "known_error": ""}, "notes": ["HSE06's band edges were sought on its k-mesh, at points where the ground state's bands lie at or near their edges, and where its own levels pointed to a narrower gap. So a place that symmetry doesn't fix is usually taken from those bands, and is only rough.", "Coordinates of k are in the reciprocal axes of the conventional cell."], "values": {"band_gap_eV": 3.51, "gap_type": "indirect, but nearly direct", "valence_top_at": "zone-boundary point k = (0.5, 0.5, 0.5)", "conduction_bottom_at": "zone-boundary point k = (0.5, 0, 0)", "least_direct_gap_eV": 3.54, "least_direct_gap_at": "near k = (0.43, 0.3, 0.25)", "band_gap_with_spin_orbit_eV": 3.51}, "structure": {"cell": {"a": 7.789, "b": 7.96, "c": 11.178, "alpha": 79.55, "beta": 83.98, "gamma": 68.35}, "sites": [["C", "2i", 0.0077, 0.2216, 0.0127], ["C", "2i", 0.022, 0.2026, 0.7891], ["C", "2i", 0.0448, 0.1888, 0.3333], ["C", "2i", 0.0415, 0.7275, 0.3276], ["C", "2i", 0.0636, 0.7069, 0.1129], ["C", "2i", 0.1946, 0.5655, 0.3493], ["C", "2i", 0.2168, 0.5447, 0.135], ["C", "2i", 0.252, 0.5657, 0.5737], ["C", "2i", 0.2613, 0.4908, 0.4705], ["C", "2i", 0.282, 0.4743, 0.2508], ["C", "2i", 0.3409, 0.4182, 0.6674], ["C", "2i", 0.3764, 0.4023, 0.7897], ["C", "2i", 0.4006, 0.2609, 0.6118], ["C", "2i", 0.4708, 0.9285, 0.208], ["C", "2i", 0.4708, 0.2279, 0.8472], ["C", "2i", 0.4934, 0.0869, 0.6704], ["H", "2i", 0.0183, 0.2974, 0.2551], ["H", "2i", 0.0333, 0.2028, 0.5975], ["H", "2i", 0.059, 0.3172, 0.043], ["H", "2i", 0.1014, 0.7944, 0.9213], ["H", "2i", 0.105, 0.0541, 0.3053], ["H", "2i", 0.1208, 0.0897, 0.0162], ["H", "2i", 0.1352, 0.2051, 0.3948], ["H", "2i", 0.1424, 0.0779, 0.8024], ["H", "2i", 0.2876, 0.4734, 0.0598], ["H", "2i", 0.3377, 0.5197, 0.836], ["H", "2i", 0.4037, 0.3511, 0.2661], ["H", "2i", 0.4001, 0.0601, 0.1549], ["H", "2i", 0.4687, 0.0318, 0.3747], ["O", "2i", 0.2871, 0.8202, 0.6786], ["O", "2i", 0.3509, 0.3047, 0.4931], ["S", "2i", 0.1714, 0.8, 0.5872], ["F", "2i", 0.4886, 0.7932, 0.0346]], "relaxed_in": "r²SCAN+rVV10", "starting_structure": "a measured one from the Crystallography Open Database"}, "ground_state": {"method": "r²SCAN+rVV10", "program": "dft", "energy_above_hull_meV_per_atom": 227, "band_gap_eV": 2.84, "magnetic_order": "none"}, "notes_on_the_results": {"notes": ["Spin–orbit coupling doesn't change the gap in r²SCAN on this structure, and so is taken not to change HSE06's.", "The remaining notes are on the crystal's structure and ground state.", "Its volume ends 5% smaller than in the measured structure from which it began. The calculation leaves out thermal and zero-point expansion."]}, "run_times": {"this_property": ["HSE06 single point with band energies (66 atoms, 18 k-points, bands at 7 k-points): 33 s on 32 vCPUs (Intel Xeon).", "r²SCAN single point, 2 runs (66 atoms): 14 s (75 k-points) and 15 s (18 k-points) on 16 vCPUs.", "r²SCAN single point with band energies, 3 runs (66 atoms, 18 k-points): from 14 s (bands at 30 k-points) to 53 s (bands at 88 k-points) on 16 vCPUs, summing to 1.9 min.", "r²SCAN+SOC single point with band energies (66 atoms, 18 k-points, with a search for the band edges over many further k-points): 34 s on 16 vCPUs (Intel Xeon).", "Together these used 66 vCPU-minutes.", "Of these, the runs added for a study of the band edges with spin–orbit coupling (methods run: r²SCAN, r²SCAN+SOC) used 48 vCPU-minutes.", "A calculation may also rest on runs that weren't added for it."]}}